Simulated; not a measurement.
{"formula": "In2Te2Se", "space_group": "Cc", "property": "point defect", "of": {"defect": "Mg on In's site", "site": ["In", "4a", 0, 0.0895, 0]}, "method": {"name": "DD-RSH-CAM supercell at one k-point, with the atoms held where r²SCAN+rVV10 left them after a search in PBEsol, and corrected for its size", "program": "VASP 6.6.1, with our DFT code for the band gap and the permittivities, and pydefect 0.10.1 for the correction", "known_error": "Four deep acceptors' levels were 0.4 to 1.2 eV deeper than measured."}, "notes": ["Charges from +1 to −1 were calculated, in a supercell of 50 atoms whose images lie 12.2 Å apart. There, at one mean-value k-point, away from Γ, VASP relaxed eleven defect structures with PBEsol, and then, with r²SCAN+rVV10, the best at each charge that the defect held. A relaxation stops, often at its first step in the second functional, once it is predicted to gain under 4 meV more in the first or 8 meV in the second, and that gain is counted. One that runs out of steps may have up to 50 meV left. The size correction (after Kumagai and Oba) uses a static permittivity of 10.8 to 15.1 by axis. Of two sites it is on the one that is lowest at a charge of −1, by 0.03 eV in PBEsol. Its other charges were started only there, and on another site its levels may differ.", "This Mg has no valence electron left to give once the defect's charge is −1, so at +1 the further holes are on the host's atoms. Only the nearest neighbours are listed, so longer bonds may be left out.", "The remaining notes are on the crystal's structure and ground state.", "The gap in r²SCAN+rVV10 is typically 20 to 30% too narrow, by our tests.", "With spin–orbit coupling a gap in r²SCAN+rVV10 is usually too narrow, so it needn't be nearer the real one than the gap without."], "caution": "Some of these results are doubtful; see the notes after them.", "values": {"host_band_gap_eV": 1.94, "stable_charges": [1, 0, -1], "transition_levels": [{"charges": "+1/0", "above_valence_band_eV": null, "below_conduction_band_eV": null}, {"charges": "0/-1", "above_valence_band_eV": null, "below_conduction_band_eV": null}]}, "structure": {"cell": {"a": 7.445, "b": 12.829, "c": 7.536, "beta": 109.44}, "sites": [["In", "4a", 0, 0.0895, 0], ["In", "4a", 0.046, 0.2575, 0.5094], ["Te", "4a", 0.1494, 0.2773, 0.9034], ["Te", "4a", 0.1939, 0.076, 0.3937], ["Se", "4a", 0.1397, 0.4185, 0.3629]], "relaxed_in": "r²SCAN+rVV10", "starting_structure": "a calculated one, made by putting other elements into a structure from the Materials Project or the Crystallography Open Database and relaxing it with the learned potential PET-OMat"}, "ground_state": {"method": "r²SCAN+rVV10", "program": "our DFT code", "energy_above_hull_meV_per_atom": 11, "magnetic_order": "none"}, "notes_on_the_results": {"notes": ["VASP then ran DD-RSH-CAM on three of the defect's structures and on the perfect cell, with the atoms held. Those are the states that were stable in r²SCAN or might become so, and the hybrid hasn't tested any other charge. The valence-band top is the perfect cell's highest level, moved by r²SCAN's step from its k-point to the true top, and the gap of 1.9 eV is DD-RSH-CAM's by our DFT code. These values leave out spin–orbit coupling, which narrows the ground state's gap by 0.17 eV. DD-RSH-CAM's share of exact exchange falls from 100% at short range to 12% at long range, which is the inverse of the crystal's electronic permittivity, and is half way between at 0.4 Å.", "A carrier is widely spread in the hybrid. In so small a cell its exchange with itself and the size correction then make its level too deep, so that isn't settled. In our tests such acceptors came out 0.15 to 0.35 eV deeper than measured.", "As the Fermi level rises through the gap, the defect's charge goes from +1 to 0, then −1. (+1/0) isn't settled, and came out 0.12 eV above the valence-band top and 1.82 eV below the conduction-band bottom. (0/−1) isn't settled, and came out 0.19 eV above the valence-band top and 1.75 eV below the conduction-band bottom.", "Counting from the valence-band top, the study from r²SCAN+rVV10's energies, in HSE06's gap of 1.7 eV, has (0/−1) shallow, about 0.047 eV from the valence-band top by a hydrogen-like model.", "At a charge of −1, it has 1 Se at 2.49 Å and 3 Te at 2.81 to 2.84 Å, where In had 1 Se at 2.54 Å and 3 Te at 2.84 Å. At a charge of 0, with one unpaired electron, it has 1 Se at 2.49 Å and 3 Te at 2.82 to 2.85 Å, where In had 1 Se at 2.54 Å and 3 Te at 2.84 Å. At a charge of +1, it has 1 Se at 2.65 Å and 3 Te at 2.78 Å, where In had 1 Se at 2.54 Å and 3 Te at 2.84 Å, and lies 0.3 Å off the site, and 2 Se atoms have moved 1.0 Å off their sites, and two Se have formed a bond of 2.35 Å.", "At a charge of 0 a carrier has a wide orbital, which in so small a cell gains up to 0.19 eV too much by exchange with itself, so it may be bound that much less."]}, "run_times": {"this_property": ["Our DFT code, r²SCAN DFPT permittivity and Born charges with their ground state (10 atoms, 84 k-points, 288-point k-mesh for the density and further k-points of its own for the field's response): 2.4 min on 16 vCPUs (AMD EPYC).", "Our DFT code, RPA@r²SCAN dielectric matrix at one q-point with its ground state (10 atoms, 3 k-points, 1,416 empty bands, 150 eV screening cutoff): 56 s on 16 vCPUs (AMD EPYC).", "Our DFT code, DD-RSH-CAM single point (10 atoms, 60 k-points): 2.7 min on 32 vCPUs (AMD EPYC).", "Our DFT code, DD-RSH-CAM's screened stand-in single point with band energies (10 atoms, 60 k-points, bands at 3 k-points): 4.4 min on 32 vCPUs (Intel Xeon).", "Our DFT code, r²SCAN single point, 2 runs (10 atoms): 18 s (3×3×3 k-mesh) and 29 s (5×5×5 k-mesh) on 4 vCPUs.", "Our DFT code, r²SCAN single point with band energies, 3 runs (10 atoms): from 8 s (3×3×3 k-mesh, bands at 5 k-points) to 52 s (3×3×3 k-mesh, bands at 76 k-points) on 4 vCPUs, summing to 79 s.", "Our DFT code, HSE06 single point with band energies (10 atoms, 60 k-points, bands at 3 k-points): 2.7 min on 32 vCPUs (Intel Xeon).", "Our DFT code, r²SCAN DFPT Γ-point phonons, permittivity and Born charges with their ground state (10 atoms, 84 k-points, 135-point k-mesh for the density and further k-points of its own for the field's response): 7.0 min on 4 vCPUs (AMD EPYC).", "pydefect, finite-size charge corrections, 12 runs: 2 to 3 s each on 4 vCPUs (AMD EPYC), summing to 30 s.", "Its runs, timed or not, include those on the perfect crystal, and the semilocal search for the defect's structures."]}}